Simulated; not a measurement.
{"formula": "Ca3Al2Si3O12", "space_group": "Ia-3d", "property": "point defect", "of": {"defect": "P on Si's site"}, "method": {"name": "r²SCAN supercell at one k-point, searched from several starting structures in PBEsol, corrected for its size, and set against HSE06's band edges", "program": "VASP 6.6.1, with our DFT code for the band edges and the permittivity, and pydefect 0.10.1 for the correction"}, "notes": ["Charges from +1 to −1 were calculated, in a supercell of 80 atoms whose images lie 10.3 Å apart. There, at one mean-value k-point, away from Γ, VASP relaxed ten defect structures with PBEsol, and then, with r²SCAN, the best at each charge that the defect held. A relaxation stops, often at its first step in the second functional, once it is predicted to gain under 4 meV more in the first or 8 meV in the second, and that gain is counted. One that runs out of steps may have up to 50 meV left. The size correction (after Kumagai and Oba) uses a static permittivity of 8.6.", "The remaining notes are on the crystal's structure and ground state.", "The gap in r²SCAN is typically 20 to 30% too narrow, by our tests."], "caution": "Some of these results are doubtful; see the notes after them.", "structure": {"cell": {"a": 11.846}, "sites": [["Ca", "24c", 0.125, 0, 0.25], ["Al", "16a", 0, 0, 0], ["Si", "24d", 0.375, 0, 0.25], ["O", "96h", 0.0383, 0.0451, 0.6512]], "relaxed_in": "r²SCAN", "starting_structure": "a measured one from the Crystallography Open Database"}, "values": {"host_band_gap_eV": 7.07, "stable_charges": null, "transition_levels": [{"charges": "+1/0", "above_valence_band_eV": null, "below_conduction_band_eV": null}, {"charges": "0/-1", "above_valence_band_eV": null, "below_conduction_band_eV": null}], "formation_energy_with_fermi_level_at_valence_band_top_eV": {"+1": -3.43, "0": null, "-1": 8.74}, "formation_energy_with_fermi_level_in_mid_gap_eV": 0.1, "growth_for_these_energies": {"favours_the_defect": "most", "chemical_potentials_from_elements_at_0_K_eV": {"P": 0.0, "Si": -1.74}, "in_equilibrium_with": ["elemental P", "solid Al₂O₃ from the Materials Project", "solid Al₂SiO₅ from the Materials Project", "solid Ca₃(PO₄)₂ from the Materials Project"]}, "unpaired_electrons": {"+1": 0, "0": 1, "-1": 0}}, "ground_state": {"method": "r²SCAN", "program": "our DFT code", "energy_above_hull_meV_per_atom": 0, "magnetic_order": "none"}, "notes_on_the_results": {"notes": ["Aligned by the mean electrostatic potential, HSE06's valence-band top lies 0.86 eV below r²SCAN's, and its conduction-band bottom 0.33 eV above r²SCAN's, whose gap is 5.87 eV with the supercell's settings. Unless it is said below, a deep level stays put while those edges move, so its depth changes by that edge's shift.", "At a charge of +1, it has 4 O at 1.55 Å, where Si had 4 O at 1.65 Å. At a charge of −1, it has 3 O at 1.64 to 1.67 Å, where Si had 4 O at 1.65 Å (of which 1 O is now 2.55 Å away), and one O atom has moved 0.9 Å away from the defect's site. At a charge of 0 the defect has the localised electron. 33% of its orbital is on one P, with 54% in all on three O nearby. The P's 4 bonds to O, of 1.55 Å, lengthen by between 0.05 and 0.25 Å. The P moves 0.19 Å relative to those neighbours.", "The following capture's numbers are only for information, and aren't settled, since the energy of one of its two charges isn't. At a charge of 0 the defect can capture a hole from the valence-band top, which frees 6.02 eV. The atoms then move, by 2.5 amu^½ Å in mass-weighted distance, and give 3.06 eV to phonons, so the emission peaks at 2.96 eV. Of that relaxation, 0.45 eV is the correction for the cell's size, mostly for the ions' polarisation beyond it. The motion and its forces are only those within the cell. By the forces that set off that motion, the phonons' mean energy is 71 meV, and so the Huang–Rhys factor is 43. That makes the band 1.10 eV wide at half its height in the cold, and 1.17 eV at 300 K. The two states' parabolas cross 0.72 eV up, which is the classical barrier to capture without light. Any error in HSE06's gap passes into these energies.", "At a charge of 0 the electron is loosely trapped. In our tests such ones came out up to 1.1 eV deeper than in HSE06, so that charge's energy and levels aren't settled.", "These numbers aren't settled, and are only for information. The charges that came out stable are +1, 0 and −1. With the Fermi level at the valence-band top, the formation energy came out at 2.59 eV at a charge of 0. A localised carrier's energy is from an orbital of the distorted cell without it, and moves with its band edge from r²SCAN to HSE06. Counted from the valence-band top, the runs put the level (+1/0) at 6.02 eV and the level (0/−1) at 6.15 eV.", "O₂ is taken as no richer than at 1000 K and 1 bar, and all else is at 0 K. With the Fermi level less than 3.43 eV above the valence-band top its energy is below zero, so it would form until it had pushed the Fermi level back.", "Only the nearest neighbours are listed, so longer bonds may be left out. HSE06 often makes so wide a gap too narrow, by a few tenths of an eV or, in the widest, by over 2 eV, so levels may lie further from one edge or both than is given, and one just inside the true gap may be missed. The edges' error also passes into the formation energies of charged states, and of those with a shallow or localised carrier."], "on_the_method": {"known_error": "Twenty donors' levels were 0.15 eV from measured ones on average, but the seven deeper than 0.1 eV were 0.4 off and the worst 1.4; formation energies were 0.5 eV off for Schottky and Frenkel pairs, nearly all in halides, and a like calculation of neutral oxygen vacancies was 0.8 eV off."}}, "run_times": {"this_property": ["Our DFT code, r²SCAN single point (80 atoms, 3×3×3 k-mesh): 8 s on 16 vCPUs (AMD EPYC).", "Our DFT code, HSE06 single point (80 atoms, 2×2×2 k-mesh): 2.9 min on 16 vCPUs (AMD EPYC).", "Our DFT code, r²SCAN single point with band energies (80 atoms, 3×3×3 k-mesh, bands at 4 k-points): 12 s on 16 vCPUs (AMD EPYC).", "Our DFT code, r²SCAN DFPT Γ-point phonons, permittivity and Born charges with their ground state (80 atoms, 3×3×3 k-mesh, further k-points of its own for the field's response): 9.0 min on 16 vCPUs (Intel Xeon).", "pydefect, finite-size charge corrections, 13 runs: 2 to 3 s each on 4 vCPUs (AMD EPYC), summing to 29 s.", "Its runs, timed or not, include those on the perfect crystal, and any on an element, but not those behind its hull of competing phases."]}}